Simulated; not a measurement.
{"property": "adsorption energy", "adsorbate": "HBr", "adsorbate_name": "hydrogen bromide", "adsorbate_formula": "HBr", "surface": "graphite(0001)", "series": ["Adsorption of the hydrogen halides on graphite(0001), changing the halogen", "Adsorption of HBr on layered materials, changing the material"], "definition": "The energy of the slab with one adsorbate, less those of the relaxed clean slab and the free adsorbate, so that a negative one means binding. It has no zero-point, thermal or spin–orbit term.", "method": "Plane-wave PAW DFT, with a dipole correction and Gaussian smearing of 0.2 eV, extrapolated to none. r²SCAN+rVV10 relaxed the slabs at a cutoff of 570 eV with a shifted 3×3 mesh. rev-vdW-DF2 and RPBE-D3 are self-consistent single points on those structures, at 510 eV. D3 is the dftd3 library's, with zero damping for RPBE. The free adsorbate is in a box, at Γ with 0.01 eV of smearing. The DFT code's cutoffs are the middle of a smooth edge, and its single points have its search for lower electronic states. The slab's runs have no spin.", "slab": "The slab was cut from the bulk crystal, with 3 sheets. The lowest 2 are held. Its cell has 150 C, and one adsorbate on one side, which is 0.77 per nm².", "search": "The learned potential PET-MAD with D3 and another learned potential proposed poses from 208 starts and 24 further moves. DFT took a few steps in 10 trials, and went on to relax 4. The search was for the whole molecule, and didn't look for its reactions, whose products may lie much lower. Starts were put in contact, so a barrier may lie between the gas and a structure here.", "known_errors": "Against 9 measured energies of hydrocarbons, N₂ and CO on graphite or graphene, r²SCAN+rVV10 passed our check. It missed them by 0.01 eV on average (3% of their mean), and changes between like cases by 0.02 eV (7%). The other methods' errors in the energies were 6% in rev-vdW-DF2 and 6% in RPBE-D3. None of those adsorbates had Br, so this case counts as unchecked. In 76 adsorptions of molecules on silicon and, less often, its oxide and nitride, mostly weak ones, the mean differences from our values corrected to CCSD(T) were 8% (0.05 eV) for r²SCAN+rVV10, 10% for rev-vdW-DF2, 12% for ωB97M-V, 15% for RPBE-D3 and 17% for HSE06-D3. In 70 random cases, two searches that were at least as thorough as this one differed by over 0.05 eV in five (by up to 1.2 eV, or about 50%), and in a sixth only one of them found a minimum with the molecule whole. So a lower structure is missed in a few per cent or more. In 25 cases, 1.3 to 2 times the area moved the energy by 0.02 eV on average (1%), and 0.19 at most. In 27 cases on nine crystalline faces, a slab half as thick again moved it by 0.01 eV on average (1%) and 0.08 at most, but on rutile TiO₂(110) the thickness moved it by up to 0.3 eV (12%).", "adsorption_energy_eV": {"r²SCAN+rVV10": -0.19, "rev-vdW-DF2": -0.18, "RPBE-D3": -0.21}, "agreement": "The 3 functionals agree on the sign. They span 0.03 eV, or 16% of r²SCAN+rVV10's value.", "in_r²SCAN+rVV10": {"geometry": {"about": "A bond here is a distance within 0.4 Å of the sum of two covalent radii, or 0.3 Å with H.", "binding": "No atom of it is within bonding distance of the surface, and it has no ordinary hydrogen bond.", "pair_that_comes_nearest_to_a_bond_ang": {"adsorbate H to surface C": 2.41}, "height_of_its_lowest_Br_over_the_outermost_C_ang": 3.6, "its_most_changed_bonds_free_and_adsorbed_ang": {"Br–H": [[1.418, 1.425]]}, "largest_move_in_the_slab_but_for_H_ang": {"C": 0.1}, "shortest_distance_to_its_periodic_images_ang": 11.78}, "parts_of_the_energy_eV": {"straining_the_slab": 0.0, "straining_the_adsorbate": 0.0, "joining_the_two_in_those_shapes": -0.19}, "rVV10's_term_within_the_whole_eV": -0.13, "bader_charges_e": {"net_on_the_adsorbate's_atoms": -0.02}, "dipole_of_the_free_adsorbate_debye": 0.83, "work_function_clean_and_covered_eV": [4.29, 4.57], "vibrations": {"about": "Harmonic and unscaled. The slab is fixed. Modes against the surface are rough, and those under 100 cm⁻¹ aren't listed.", "free_per_cm": [2640], "adsorbed_per_cm": [2545, 205], "change_of_zero_point_energy_on_adsorption_eV": 0.02}, "structure": {"about": "In Å, from the slab's nearest atom, with z along the outward normal.", "cell_ang": [[12.274, 0.0, 0.0], [-6.137, 10.629, 0.0], [0.0, 0.0, 24.0]], "adsorbate": ["Br -0.01 1.22 3.61", "H 0.00 0.57 2.34"], "nearest_atoms_of_the_slab": ["C 0.00 0.00 0.00", "C -1.23 0.71 0.00", "C 1.23 0.71 0.00", "C -1.23 2.13 0.00", "C 0.00 -1.42 0.01", "C 1.23 2.13 0.00", "C 0.00 2.84 0.00", "C -2.46 0.00 0.01", "C 2.46 0.00 0.01", "C -1.23 -2.13 0.01", "C 1.23 -2.13 0.01"]}}, "orbital_levels_from_the_vacuum_eV": {"about": "An empty level within 1.2 eV of the vacuum is left out.", "r²SCAN+rVV10": {"free_adsorbate": {"highest_filled": -7.74}}}, "runs_below": "They are those on the slab with its adsorbate, and any that ran out of memory. The references' had like inputs, and are left out with their warnings. The first steps were stopped after six on purpose, which the DFT code can call a failure.", "run_times": ["relaxations with a learned potential, and not DFT (152 atoms): 13 s on one shared H100.", "search for poses with the learned potential PET-MAD-S 1.6.0 and D3 (152 atoms): 2,012 s on 16 vCPUs (AMD EPYC).", "r²SCAN+rVV10 first steps from several poses in the DFT code, 3 runs (152 atoms): 661 to 1,875 s each on 8 vCPUs (Intel Xeon).", "r²SCAN+rVV10 relaxation, 4 runs (152 atoms): 100 to 3,613 s each on 8 vCPUs (AMD EPYC, Intel Xeon).", "r²SCAN+rVV10 forces at displaced structures, for vibrations, in the DFT code (152 atoms): 783 s on 8 vCPUs (AMD EPYC).", "r²SCAN+rVV10 single point, 4 runs (152 atoms): 97 to 304 s each on 8 vCPUs (AMD EPYC, Intel Xeon).", "rev-vdW-DF2 and RPBE single points (152 atoms): 250 s on 8 vCPUs (Intel Xeon)."]}